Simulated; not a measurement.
{"formula": "PuBO3", "space_group": "P2_1/m", "property": "relaxed structure and formation energy", "method": {"name": "r²SCAN+U (U = 1 eV on Pu)", "program": "dft", "known_error": "On 18 oxides and halides of Np and Pu in our tests, each left out of the fit of its elements' energies, it missed measured formation enthalpies by 0.04 eV per atom on average, but, partly against estimated enthalpies, it put some halides 0.05 to 0.27 too low."}, "notes": ["A learned potential took the relaxation's first steps, and DFT finished it. No distortion of lower symmetry was looked for, except any that an order of spins or orbitals brings, so the crystal may be unstable against one.", "The values with spin–orbit coupling rest on a further run, with no atom moved and the spins started along c. All the others leave it out.", "The hull is built from a list of measured and predicted phases of these elements, in the same method. Most of those were relaxed by a learned potential and then loosely by DFT, which in a few left the potential's cell as it was.", "The energies of the metals with a U, and of O₂, F₂ and Cl₂, each have a shift that is fitted to measured formation enthalpies.", "The density takes Pu's mass number as 244.", "A label such as O1 counts that element's sites, in the structure's order.", "The formation energy is relative to Pu's fitted energy, α-rhombohedral B and O₂'s fitted energy.", "The moments on plutonium are the spins alone, without the orbital moment, which opposes the spin and is usually as large or larger. The real moments on plutonium, and their order, may be quite different, or they may vanish. With five 5f electrons plutonium's real moment is about 1 μB at most, and with six it is zero, so a larger spin here doesn't mean a larger real moment.", "Plutonium has no stable isotope, so this crystal is radioactive.", "The formation energy isn't corrected for spin–orbit coupling.", "In our tests on NpO₂ and PuO₂, the gap in r²SCAN+U was 0.9 to 1.4 eV too narrow (against the measured gaps in McCleskey et al., J. Appl. Phys. 113, 013515, 2013).", "With spin–orbit coupling a gap in r²SCAN+U is usually too narrow, so it needn't be nearer the real one than the gap without.", "r²SCAN+U can choose the wrong magnetic order, or give one to a crystal that really has none."], "caution": "Some of these results are doubtful; see the notes after them.", "structure": {"cell": {"a": 4.096, "b": 5.019, "c": 6.208, "beta": 106.83}, "sites": [["Pu", "2e", 0.1257, 0.25, 0.2741], ["B", "2e", 0.4991, 0.25, 0.7575], ["O", "2e", 0.8323, 0.25, 0.8874], ["O", "4f", 0.3444, 0.0136, 0.6755]], "relaxed_in": "r²SCAN+U (U = 1 eV on Pu)", "before_relaxation": {"source": "a calculated one, made by putting other elements into a structure from the Materials Project or the Crystallography Open Database and relaxing it with the learned potential PET-OMat", "space_group": "P2_1/m", "cell": {"a": 4.069, "b": 5.097, "c": 6.276, "beta": 108.12}, "sites": [["Pu", "2e", 0.1225, 0.25, 0.2804], ["B", "2e", 0.5038, 0.25, 0.7581], ["O", "2e", 0.8415, 0.25, 0.8932], ["O", "4f", 0.3438, 0.0151, 0.6736]]}}, "values": {"formation_energy_eV_per_atom": -3.213, "energy_above_hull_meV_per_atom": 29, "band_gap_eV": 1.61, "gap_is_direct": false, "least_direct_gap_eV": 1.74, "density_g_per_cm3": 8.24, "volume_Å3_per_atom": 12.21, "magnetic_order": "antiferromagnetic", "kind_of_order_is_decided_in_this_method": false, "net_moment_μB_per_formula_unit": 0.0, "band_gap_with_spin_orbit_eV": 1.5, "dimensions_of_bonding": 3, "is_polar": false, "nearest_neighbours_Å": {"B–O": 1.37, "Pu–O": 2.35}, "neighbours": {"Pu": "9 O at 2.35 to 2.73 Å", "B": "3 O at 1.37 Å", "O1": "1 B at 1.37 Å and 3 Pu (1 at 2.35 and 2 at 2.73 Å)", "O2": "1 B at 1.37 Å and 3 Pu (1 at 2.43, 1 at 2.48 and 1 at 2.67 Å)"}, "shortest_distances_of_other_pairs_Å": {"Pu–B": 2.95}, "lowest_mixture_of_other_formulas": [{"formula": "Pu2B4O9", "space_group": "P-1", "share_of_atoms": 0.75, "formation_energy_eV_per_atom": -3.054, "structure_is_by_analogy": true}, {"formula": "Pu2O3", "space_group": "Ia-3", "share_of_atoms": 0.25, "formation_energy_eV_per_atom": -3.512, "structure_is_from": "the Materials Project"}], "energy_above_that_mixture_meV_per_atom": -44}, "notes_on_the_results": {"notes": ["The lowest orders that were compared lie within 1 meV per magnetic atom of each other, so in this method the crystal would order only below about 10 K, if at all, unless other pairs of spins couple more strongly.", "Through its 9 O, Pu shares edges with 8 Pu and 3 B, and corners with 2 Pu and 3 B. Through its 3 O, B shares edges with 3 Pu, and corners with 3 Pu.", "The crystal lies 29 meV per atom above another structure of this formula, one from OQMD in space group Cmcm. That structure has a formation energy of −3.243 eV per atom and 12.0 Å³ per atom, and is listed with 30 atoms in its primitive cell. On its own mesh of k-points, that structure's gap is 1.9 eV in r²SCAN+U (a full calculation may find another magnetic order, and a gap that differs by about 1 eV).", "The relaxed crystal is itself among the listed phases, one built by analogy with a form of CeBO₃.", "The magnetic order is undecided, since the lowest states are too close to rank with confidence.", "The gap depends on the order: in r²SCAN+U and on the same k-points, another state, with a net moment of 5.0 μB per formula unit, has a gap that is 0.19 eV narrower.", "Occupations of the f shells' natural orbitals, out of 1 for each spin, with U = 1 eV on Pu: Pu, majority 0.99 × 5, 0.07, 0.05 and minority 0.05, 0.03, 0.02 × 2, 0.01 × 3. These 5f orbitals are found without spin–orbit coupling, which would mix them, so the real states are combinations of them.", "The electrons with a U may settle in several states, and this is the lowest that a search found in this cell.", "The band gap is indirect, from the zone-boundary point k = (0, 0.5, 0.5) to the zone-boundary point k = (0.5, 0, 0). The least direct gap lies at the zone-boundary point k = (0, 0.5, 0.5). Here k is in the reciprocal axes of the conventional cell."]}, "run_times": {"relaxation_and_ground_state": ["r²SCAN+U single point, 16 runs (spin-polarised): from 9 s (10 atoms, 54 k-points, light settings) to 4.5 min (10 atoms, 72 k-points) on 4 vCPUs, summing to 12 min.", "r²SCAN+U single point, 7 runs (spin-polarised): from 13 s (20 atoms, 40 k-points, light settings) to 76 s (40 atoms, 18 k-points, light settings) on 16 vCPUs (Intel Xeon), summing to 4.3 min.", "r²SCAN+U search for the lowest filling of the orbitals, 2 runs (10 atoms, 24 k-points, spin-polarised, light settings): 46 to 83 s each on 4 vCPUs.", "r²SCAN+U relaxation (10 atoms, 72 k-points, spin-polarised, 9 steps): 59 s on 16 vCPUs (Intel Xeon).", "r²SCAN+U single point with band energies, 2 runs (10 atoms, 320 k-points, spin-polarised): 47 s (bands at 31 k-points) and 65 s (bands at 162 k-points) on 16 vCPUs (Intel Xeon).", "r²SCAN+U single point with band energies (10 atoms, 48 k-points, bands at 14 k-points, spin-polarised): 20 s on 4 vCPUs (AMD EPYC).", "r²SCAN+U+SOC single point with band energies, 2 runs (10 atoms, 48 k-points): 57 s (bands at 14 k-points) and 3.8 min (with a search for the band edges over many further k-points) on 16 vCPUs (Intel Xeon).", "Together these used 4.2 vCPU-hours."]}}